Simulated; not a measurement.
{"formula": "Zr2PdGa3", "space_group": "P6_3/mmc", "property": "orbital make-up of the electronic states", "method": {"name": "r²SCAN, with Löwdin's projections of the states", "program": "our DFT code", "known_error": "In our tests on 61 crystals, our DFT code and VASP agreed within 0.05 eV on a centre and 1 point on a share nine times in ten, but another choice of orbitals often changes a share by 10 to 60% of itself, and typically moves a centre by 0.1 eV, or by 0.3 for an early metal's d and 0.7 for a metal's p."}, "notes": ["Our DFT code projects the states on free atoms' orbitals, made orthogonal by Löwdin's method, and our own script averages over energy, so counts and shares are approximate.", "A shell's centre is the mean energy of the middle 80% of its filled states, over all its element's atoms, and its marks are the means around their 10% and 90% points. Its count includes its share of the bonds, so a formally empty shell has one too.", "Energies are from the Fermi level, and states are counted down to −12 eV, or −17 for Zr 4d, Ga 4s and Ga 4p. A shell may have gaps between its marks, so its centre is a mean and needn't be a level. Weight in a distant band can pull a mark far out, and the centre too.", "Densities of states are of both spins, and are converged to about 5%, except beside narrow peaks and in dips. Those at the Fermi level are averaged over about 0.1 eV, so beside a steep edge they take in its tail.", "The rest of the states lies in shells that aren't named, such as most elements' outer s, or in no orbital, as between the atoms. Most metals' empty p shells aren't projected on, so their neighbours' counts and shares take in part of that weight.", "The remaining notes are on the crystal's structure and ground state.", "r²SCAN can give a metal moments that are too large, or that the real one lacks, and can choose the wrong order."], "caution": "The crystal's structure or ground state is in some doubt; see the notes after the results.", "structure": {"cell": {"a": 5.319, "c": 8.312}, "sites": [["Zr", "4f", "1/3", "2/3", 0.0701], ["Pd", "2a", 0, 0, 0], ["Ga", "6h", 0.8287, 0.6574, 0.25]], "relaxed_in": "r²SCAN", "starting_structure": "a calculated one from the Alexandria database"}, "values": {"filled_shells": {"Zr 4d": {"electrons_per_atom": 3.1, "centre_eV": -1.84, "lower_mark_eV": -5.5, "upper_mark_eV": -0.3}, "Pd 4d": {"electrons_per_atom": 9.2, "centre_eV": -3.74, "lower_mark_eV": -5.1, "upper_mark_eV": -2.0}, "Ga 4s": {"electrons_per_atom": 1.0, "centre_eV": -7.19, "lower_mark_eV": -10.0, "upper_mark_eV": -2.7}, "Ga 4p": {"electrons_per_atom": 2.3, "centre_eV": -3.57, "lower_mark_eV": -8.1, "upper_mark_eV": -0.9}}, "states_at_the_fermi_level_per_eV_per_atom": 0.42, "mean_states_per_eV_per_atom_in_ranges_from_the_fermi_level": {"−1.5 to 0 eV": 0.62, "−0.3 to 0 eV": 0.53, "0 to 0.3 eV": 0.51, "0 to 1.5 eV": 0.41}, "shares_at_the_fermi_level_percent": {"Zr 4d": 63, "Ga 4p": 17, "Pd 4d": 10, "Ga 4s": 3, "the rest": 6}, "states_at_the_fermi_level_per_eV_per_atom_of_its_element": {"Zr 4d": 0.8, "Pd 4d": 0.27, "Ga 4s": 0.023, "Ga 4p": 0.15}}, "ground_state": {"method": "r²SCAN", "program": "our DFT code", "energy_above_hull_meV_per_atom": 35, "magnetic_order": "ferromagnetic", "kind_of_order_is_decided_in_this_method": false}, "notes_on_the_results": {"notes": ["Within 1.5 eV of the Fermi level the density of states, per eV and atom and averaged over about 0.1 eV, is highest (0.73) at −1.05 eV. It stays above half of that from −2.53 to +0.72 eV, which reaches beyond those 1.5 eV. Within 1.5 eV of the Fermi level it is lowest (0.23) at +0.95 eV.", "The remaining notes are on the crystal's structure and ground state.", "Another structure of this formula, one from Alexandria in space group Cm, lies 21 meV per atom below the crystal.", "The magnetic order is undecided, since the lowest states are too close to rank with confidence."]}, "run_times": {"this_property": ["Our DFT code, r²SCAN single point with density of states (12 atoms, 320 k-points, 1,568-point k-mesh for the density of states, spin-polarised): 31 s on 16 vCPUs (AMD EPYC)."]}}